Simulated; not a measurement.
{"defect": "a vacancy of O", "place": "5.8 Å from the electrode's outer plane at interface 1, in the amorphous SiO₂", "stack": "amorphous SiO₂ between TiN(001) electrodes with 1.7 more O per nm²", "series": ["A vacancy of O, in a stack of amorphous SiO₂ between TiN(001) electrodes with 1.7 more O per nm², by its depth"], "model": "The clean cell has 266 atoms and an area of 116 Å², with sides of 10.8 and 10.8 Å. It repeats the electrode and the oxide with no vacuum, so it's a shorted capacitor with two interfaces, whose outer planes of metal are 20.8 Å apart. The electrode is 5 atomic planes of rock-salt TiN(001). It has r²SCAN's lattice. The oxide has 2 O atoms beyond its formula for each interface. The learned potential PET-MAD melted the oxide and cooled it over 19 ps to its bulk's density, with springs that kept the electrode whole, the silica fully bonded and the layers from mixing. r²SCAN took the lowest of 2 such stacks, tried 14 local disturbances on it (none of the last round lowered it by over 0.06 eV), and relaxed its atoms and period. It is one model, and a real interface has many structures. A barrier comes from a straight line through the oxide's inner potentials, extended towards the metal, though in a glass they can bend. ", "method": "Plane-wave PAW DFT, with waves that fade out about a cutoff of 510 eV and end at 561, a shifted 2×2×1 k-mesh and 0.2 eV of Gaussian smearing, extrapolated to none. The meta-GGA r²SCAN and the screened hybrid HSE06 each relaxed all the atoms, and the meta-GGA LAK is a single point on r²SCAN's structures. Each functional's last run had a search for lower electronic states, and a free spin unless a note says otherwise. A hybrid gives the oxide the widest gap of these, and is the least suited to the metal. The learned potential PET-MAD relaxed 15 starts at this site. r²SCAN relaxed 4 of the resulting forms and the unrelaxed site, and then the lowest with its ions moved as for a higher and a lower charge. HSE06 began from r²SCAN's lowest, from any near rival of another charge, from the unrelaxed site, and with those moves if a level lay near the Fermi level. Before r²SCAN's lowest form was chosen, another learned potential relaxed 64 distortions of the best so far, which gave no new form to try. The lattice is the clean stack's. Every formation energy includes r²SCAN's step to a 4×4×1 mesh, which is +0.00 eV. The oxide's band edges are its bulk's in the same functional, lined up by the potential at its inner atoms. A glass's lie in the tails of its bands. The cell is neutral, so any charge on the defect comes from the electrodes, whose Fermi level sets it. Every value is for this cell's 8.6 × 10¹³ defects per cm², with no correction to a lone defect. Inside the oxide that density favours smaller charges, lowers a positive defect's levels and raises a negative one's. No value has vibrations or temperature.", "known_errors": "Against 10 measured barriers for electrons, in stacks with stoichiometric interfaces, HSE06 was 1.34 eV off on average (42% of their size), mostly too low. That failed our check, as it did no better between like cases than predicting no change. Against 8 measured barriers for electrons, in stacks with oxidised interfaces, HSE06 was 0.80 eV off on average (25% of their size), mostly too low. That failed our check, as it did no better between like cases than predicting no change. A defect's shift of the barrier had the measured sign in 9 of 9 cases in HSE06, as a median over sites, though 7 of those medians were under 0.1 eV. No formation energy or size of a shift was checked. Where this model's barriers differ from a real gate's, a defect inside the oxide can take another charge there, and its energy differs by about its charge times that. In r²SCAN, doubling the cell's area (at one k-point) lowered the formation energies of charged defects inside the oxide by 0.07 to 0.21 eV in HfO₂ (four cases, averaging 3.5% of their mean size) and by 0.4 to 0.5 eV in SiO₂ (three, 23%). It moved two in amorphous Al₂O₃ by −0.1 and +0.7 eV, the second of which had rebuilt the small cell's glass, and two at an interface by up to 0.06 eV. A harder search, from other random starts, agreed within 0.02 eV in 22 of 23 sampled cases, and lowered one O vacancy in a glass by 1.4 eV (23%). Both used only PET-MAD. Further starts from another learned potential lowered 5 of 50 cases by over 0.1 eV, by a median of 0.4 eV (19%) and up to 4.8, and the method says whether this case had those. No search annealed, so a lower form can still be missed, above all in a glass.", "conventions": "A formation energy exchanges atoms with O₂ molecules. Edges and peaks count from the Fermi level, and the near atoms' places from the defect, with z rising through the oxide from interface 1 to 2. The barrier runs from the Fermi level to the oxide's conduction edge, and HSE06's is for its own relaxed stack. The bands' shift fades towards a far electrode because the two are shorted. A peak is one in the density of Kohn–Sham states on the oxide's atoms near the defect, between −5 and +2.8 eV, and isn't a charge transition level. An orbital of both spins that lay wholly on those atoms would count as two states. The defect's charge state counts from the clean site, and is inferred from the count of electrons, the spin and the electrode's gain of Bader electrons, where those agree. Other charge states are given if they were found within 0.7 eV in r²SCAN, or 0.35 in HSE06. The electrode's gain is a tenth to four fifths of the charge, since the oxide's polarisation offsets part of it, and its outer layer can take part. The energy of moving this site's O atom elsewhere is the vacancy's formation energy plus that of the O in its new place, in a separate cell with r²SCAN's structure, so the two don't interact. A negative scavenging energy means that the electrode's interior would take it. An O that is added at the interface often takes another's site and pushes that one along it or into the oxide, so its energy depends on this model's structure.", "the_site_in_the_clean_stack_in_r²SCAN": [{"atom": "O193", "bonds_angstrom": ["Si 1.62", "Si 1.62"], "bader_charge": -1.68}], "formation_energy_eV": {"HSE06": 5.55, "LAK": 5.68, "r²SCAN": 5.73}, "inferred_charge_state": {"HSE06": "0", "LAK": "0", "r²SCAN": "0"}, "scavenging_energies_eV": {"on an inner site of the electrode's N, which is pushed towards the interface or into it": {"HSE06": 3.98, "LAK": 3.49, "r²SCAN": 3.85}, "in a vacancy of N that the electrode already has": {"HSE06": 1.4, "LAK": 1.16, "r²SCAN": 1.04}}, "moving_its_O_to_the_nearer_interface_eV": {"HSE06": 1.66, "LAK": 1.69, "r²SCAN": 1.78}, "electron_barrier_of_the_clean_interface_eV": {"HSE06": 2.62, "LAK": 2.2, "r²SCAN": 2.47}, "agreement_of_the_functionals": {"formation_energy": "the same sign in all, with a spread of 0.18 eV, or 3% of its mean size"}, "relaxed_structure": {"HSE06": {"bonds_angstrom": {"Si200": {"O234": 1.62, "O215": 1.62, "O137": 1.65, "Si253": 2.42}, "Si253": {"O202": 1.62, "O182": 1.62, "O249": 1.64, "Si200": 2.42}}, "distances_across_the_vacancy_angstrom": {"Si200–Si253": {"now": 2.42, "clean": 2.93}}, "new_bonds_between_host_atoms_angstrom": {"Si200–Si253": 2.42}, "largest_move_of_a_host_atom_angstrom": {"within 5 Å": 0.31, "beyond": 0.09}, "near_atoms_angstrom": {"Si200": [0.58, -1.14, -0.58], "Si253": [-1.09, 0.6, -0.73], "O234": [1.57, -1.67, 0.59], "O182": [-2.21, 0.88, 0.42], "O215": [1.53, -0.84, -1.86], "O249": [-0.64, 1.97, -1.51], "O137": [-0.34, -2.41, -1.09], "O202": [-1.89, -0.15, -1.92], "O225": [-1.4, -0.14, 2.54], "O163": [1.3, -0.79, 2.9], "Si213": [-2.8, 0.32, 1.83], "Si184": [2.34, -1.7, 2.01], "Si210": [-0.22, -0.7, 3.51], "Si185": [-0.65, 2.21, -3.14], "Si164": [-2.64, -1.28, -2.73], "O176": [0.37, 1.2, -3.84], "Si235": [2.1, -2.01, -2.83]}}, "r²SCAN": {"bonds_angstrom": {"Si200": {"O234": 1.62, "O215": 1.62, "O137": 1.65, "Si253": 2.42}, "Si253": {"O202": 1.62, "O182": 1.63, "O249": 1.64, "Si200": 2.42}}, "distances_across_the_vacancy_angstrom": {"Si200–Si253": {"now": 2.42, "clean": 2.93}}, "new_bonds_between_host_atoms_angstrom": {"Si200–Si253": 2.42}, "largest_move_of_a_host_atom_angstrom": {"within 5 Å": 0.31, "beyond": 0.1}}}, "electrons": {"HSE06": {"oxide_edges_nearest_the_defect_in_the_clean_stack_eV": {"valence": -4.82, "conduction": 2.66}, "those_edges_as_the_layer_of_defects_shifts_them_eV": {"valence": -4.85, "conduction": 2.62}, "peaks_that_it_adds_in_that_gap": [{"eV": -4.18, "state": "filled", "states_on_the_near_atoms": 1.8, "mostly_on": ["Si200", "Si253"]}], "bader_electrons_gained_by_the_electrode": 0.01, "bader_charges": {"Si200": 2.51, "Si253": 2.52}, "their_changes_from_the_clean_stack": {"Si200": -0.83, "Si253": -0.82}, "spin_on_the_near_atoms_muB": 0.0, "shift_of_the_oxide's_bands_eV_by_distance_from_that_interface": {"4 Å": -0.03, "10 Å": -0.06, "12 Å": -0.04, "15 Å": -0.03, "17 Å": 0.0}}, "LAK": {"oxide_edges_nearest_the_defect_in_the_clean_stack_eV": {"valence": -3.99, "conduction": 2.23}, "those_edges_as_the_layer_of_defects_shifts_them_eV": {"valence": -4.03, "conduction": 2.19}, "peaks_that_it_adds_in_that_gap": [{"eV": -3.67, "state": "filled", "states_on_the_near_atoms": 1.6, "mostly_on": ["Si200", "Si253", "O234"]}], "bader_electrons_gained_by_the_electrode": 0.01, "bader_charges": {"Si200": 2.53, "Si253": 2.55}, "their_changes_from_the_clean_stack": {"Si200": -0.85, "Si253": -0.84}, "spin_on_the_near_atoms_muB": 0.0, "shift_of_the_oxide's_bands_eV_by_distance_from_that_interface": {"4 Å": -0.03, "10 Å": -0.06, "12 Å": -0.04, "15 Å": -0.03, "17 Å": -0.01}}, "r²SCAN": {"oxide_edges_nearest_the_defect_in_the_clean_stack_eV": {"valence": -3.86, "conduction": 2.5}, "those_edges_as_the_layer_of_defects_shifts_them_eV": {"valence": -3.9, "conduction": 2.46}, "peaks_that_it_adds_in_that_gap": [{"eV": -3.5, "state": "filled", "states_on_the_near_atoms": 1.7, "mostly_on": ["Si200", "Si253", "O234"]}], "bader_electrons_gained_by_the_electrode": 0.0, "bader_charges": {"Si200": 2.51, "Si253": 2.53}, "their_changes_from_the_clean_stack": {"Si200": -0.84, "Si253": -0.83}, "spin_on_the_near_atoms_muB": 0.0, "shift_of_the_oxide's_bands_eV_by_distance_from_that_interface": {"4 Å": -0.03, "10 Å": -0.06, "12 Å": -0.04, "15 Å": -0.03, "17 Å": -0.01}}}, "run_times": ["search of the defect's forms with the learned potential PET-MAD, 5 runs (265 to 267 atoms): 148 to 428 s each on 16 vCPUs (AMD EPYC, Intel Xeon).", "relaxation with r²SCAN, 21 runs (265 to 267 atoms): 79 to 829 s each on 16 vCPUs (AMD EPYC, Intel Xeon).", "single point with r²SCAN, 12 runs (265 to 267 atoms): 322 to 1,345 s each on 16 vCPUs (AMD EPYC, Intel Xeon).", "relaxations with a learned potential, and not DFT, 5 runs (265 to 267 atoms): 9 to 13 s each on one shared H100.", "single point with HSE06, 7 runs (265 to 267 atoms): 189 to 439 s each on one H200.", "relaxation with HSE06, 3 runs (265 to 266 atoms): 31 to 253 s each on one H200.", "single point with LAK, 6 runs (265 to 267 atoms): 733 to 2,024 s each on 16 vCPUs (AMD EPYC, Intel Xeon).", "survey of an interstitial's places with the learned potential PET-MAD, 2 runs (267 atoms): 98 to 137 s each on 16 vCPUs (AMD EPYC, Intel Xeon).", "single point with PBEsol, 5 runs (265 to 267 atoms): 420 to 882 s each on 16 vCPUs (AMD EPYC, Intel Xeon)."]}